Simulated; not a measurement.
{"formula": "Rb4DyHo3Se8", "space_group": "R-3m", "property": "relaxed structure and formation energy", "method": {"name": "r²SCAN+rVV10", "program": "our DFT code"}, "notes": ["A learned potential took the relaxation's first steps, and DFT finished it. No distortion of lower symmetry was looked for, except any that an order of spins or orbitals brings, so the crystal may be unstable against one.", "The hull is built from a list of measured and predicted phases of these elements, in the same method. Most of those were relaxed by a learned potential and then loosely by DFT, which in a few left the potential's cell as it was.", "A label such as Rb1 counts that element's sites, in the structure's order.", "The formation energy is relative to bcc Rb, hcp Dy (taken without spin, though weak 5d moments would lower that metal by about 20 meV per atom in r²SCAN with 4f frozen), hcp Ho (taken without spin, though weak 5d moments would lower that metal by about 20 meV per atom in r²SCAN with 4f frozen) and trigonal Se.", "Our list of phases has no other structure of this formula, so none was compared.", "Dy and Ho are calculated as trivalent, with their 4f electrons held in the core, so those moments and levels are left out. Their PAW files are pslibrary's, regenerated with an added f projector that was set by agreement with VASP.", "Holding 4f in the core leaves false steps in formation energy from one lanthanide to the next. The energy above the hull mostly cancels these steps. A frozen 4f shell overstates the lanthanides' contraction. In our r²SCAN tests against measured cells, insulators' volumes were typically 2% too large with Pr or Nd and 1 to 2% too small with Dy to Tm, against 0.5% too large with Y, La or Lu.", "The gap in r²SCAN+rVV10 is usually too narrow, but the 4f levels that are left out, above all Pr's and Tb's, can really lie inside a wide gap, and make the real one narrower still."], "caution": "Some of these results are doubtful; see the notes after them.", "structure": {"cell": {"a": 8.346, "c": 23.671}, "sites": [["Rb", "3a", 0, 0, 0], ["Rb", "9e", 0.5, 0, 0], ["Dy", "3b", 0, 0, 0.5], ["Ho", "9d", 0.5, 0, 0.5], ["Se", "6c", 0, 0, 0.2321], ["Se", "18h", 0.1662, 0.8338, 0.1011]], "relaxed_in": "r²SCAN+rVV10", "before_relaxation": {"source": "a calculated one from the Alexandria database", "space_group": "R-3m", "cell": {"a": 8.458, "c": 23.974}, "sites": [["Rb", "3a", 0, 0, 0], ["Rb", "9e", 0.5, 0, 0], ["Dy", "3b", 0, 0, 0.5], ["Ho", "9d", 0.5, 0, 0.5], ["Se", "6c", 0, 0, 0.2315], ["Se", "18h", 0.1662, 0.8338, 0.1017]]}}, "values": {"formation_energy_eV_per_atom": -2.038, "energy_above_hull_meV_per_atom": 0, "band_gap_eV": 2.24, "density_g_per_cm3": 5.69, "volume_Å3_per_atom": 29.75, "magnetic_order_without_4f_moments": "none", "dimensions_of_bonding": 3, "is_polar": false, "nearest_neighbours_Å": {"Ho–Se": 2.86, "Dy–Se": 2.87, "Rb–Se": 3.39}, "neighbours": {"Rb1": "6 Se at 3.39 Å [RbSe₆ octahedron, angles 76 to 104°]", "Rb2": "6 Se at 3.40 Å [RbSe₆ octahedron, angles 76 to 104°]", "Dy": "6 Se at 2.87 Å [DySe₆ octahedron, angles 86 to 94°]", "Ho": "6 Se at 2.86 Å [HoSe₆ octahedron, angles 86 to 94°]", "Se1": "3 Ho at 2.86 Å and 3 Rb at 3.40 Å", "Se2": "2 Ho at 2.86 Å, 1 Dy at 2.87 Å and 3 Rb (1 at 3.39 and 2 at 3.40 Å)"}, "lowest_mixture_of_other_formulas": [{"formula": "RbHoSe2", "space_group": "R-3m", "share_of_atoms": 0.75, "formation_energy_eV_per_atom": -2.038, "structure_is_from": "the Materials Project"}, {"formula": "RbDySe2", "space_group": "R-3m", "share_of_atoms": 0.25, "formation_energy_eV_per_atom": -2.041, "structure_is_by_analogy": true}], "energy_above_that_mixture_meV_per_atom": 0}, "notes_on_the_results": {"notes": ["Through its 6 Se, Dy shares edges with 6 Ho. Through its 6 Se, Ho shares edges with 2 Dy and 4 Ho. That count leaves out Rb.", "No moments survive from a start with parallel spins.", "Whether the band gap is direct is left open, since the calculated cell is nearly 4 copies of a smaller one, whose bands it folds together."], "on_the_method": {"known_error": "On compounds with a large volume per atom in our tests, it missed measured formation enthalpies by 0.06 eV per atom and volumes by 1.7% on average. Its competing phases and elements may have used any of our builds. Put on one zero, their energies agreed within 0.13 meV per atom in nine of ten, but about one magnetic run in fifty ended in another state."}}, "run_times": {"relaxation_and_ground_state": ["The learned potential PET-OMat, first guess at the structure, which DFT may not use (16 atoms): 7 s on 4 vCPUs (AMD EPYC).", "Our DFT code, r²SCAN+rVV10 single point (16 atoms, 25 k-points, spin-polarised): 9 s on 4 vCPUs (AMD EPYC).", "Our DFT code, r²SCAN+rVV10 single point (16 atoms, 108 k-points): 5 s on 16 vCPUs (AMD EPYC).", "Our DFT code, r²SCAN+rVV10 relaxation (16 atoms, 25 k-points, 4 steps): 6 s on 16 vCPUs (AMD EPYC).", "Our DFT code, r²SCAN+rVV10 single point with band energies (16 atoms, 25 k-points, bands at 35 k-points): 7 s on 16 vCPUs (AMD EPYC).", "Our DFT code, r²SCAN+rVV10 single point with band energies (16 atoms, 25 k-points, bands at 3 k-points): 6 s on 4 vCPUs (AMD EPYC).", "Together these used 6.3 vCPU-minutes."]}}